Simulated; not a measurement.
{"formula": "LaCuTeS", "space_group": "P2_1/c", "property": "point defect", "of": {"defect": "La vacancy"}, "method": {"name": "r²SCAN supercell at one k-point, searched from several starting structures in PBEsol, corrected for its size, and set against HSE06's band edges", "program": "VASP 6.6.1, with our DFT code for the band edges and the permittivity, and pydefect 0.10.1 for the correction", "known_error": "This sort of defect wasn't checked systematically, but donors' levels deeper than 0.1 eV were 0.4 eV from measured ones on average, and anion vacancies' 0.6 eV; formation energies were 0.5 eV off for Schottky and Frenkel pairs, nearly all in halides, and a like calculation of neutral oxygen vacancies was 0.8 eV off."}, "notes": ["Charges from +1 to −3 were calculated, in a supercell of 48 atoms whose images lie 10.2 Å apart. There, at one mean-value k-point, away from Γ, VASP relaxed 46 defect structures with PBEsol, and then, with r²SCAN, the best at each charge that the defect held. A relaxation stops, often at its first step in the second functional, once it is predicted to gain under 4 meV more in the first or 8 meV in the second, and that gain is counted. One that runs out of steps may have up to 50 meV left. The size correction (after Kumagai and Oba) uses a static permittivity of 20 to 26 by axis.", "The remaining notes are on the crystal's structure and ground state.", "r²SCAN puts Cu's and Ag's filled d levels too high, so such a compound's gap is typically 0.6 to 1.1 eV too narrow, and can close.", "With spin–orbit coupling a gap in r²SCAN is usually too narrow, so it needn't be nearer the real one than the gap without."], "caution": "Some of these results are doubtful; see the notes after them.", "structure": {"cell": {"a": 6.514, "b": 7.792, "c": 7.512, "beta": 94.69}, "sites": [["La", "4e", 0.1428, 0.0292, 0.2765], ["Cu", "4e", 0.4289, 0.6541, 0.4564], ["Te", "4e", 0.3805, 0.1088, 0.7228], ["S", "4e", 0.0948, 0.7277, 0.4999]], "relaxed_in": "r²SCAN", "starting_structure": "a measured one from the Crystallography Open Database"}, "values": {"stable_charges": null, "transition_levels": null, "formation_energy_with_fermi_level_at_valence_band_top_eV": null, "formation_energy_with_fermi_level_in_mid_gap_eV": null}, "ground_state": {"method": "r²SCAN", "program": "our DFT code", "energy_above_hull_meV_per_atom": 0, "magnetic_order": "none"}, "notes_on_the_results": {"notes": ["The band edges are HSE06's, by our DFT code, 1.1 eV apart. Aligned by the mean electrostatic potential, HSE06's valence-band top lies 0.37 eV below r²SCAN's, and its conduction-band bottom level with r²SCAN's, whose gap is 0.69 eV with the supercell's settings. These values leave out spin–orbit coupling, which narrows the ground state's gap by 0.14 eV. Unless it is said below, a deep level stays put while those edges move, so its depth changes by that edge's shift.", "The defect's levels aren't settled, since at a charge of +1 the whole cell rearranged. Started from the same rearrangement, the perfect supercell gains nothing that matters in PBEsol, so the rearrangement is the defect's own, and reaches too far for this cell.", "The study goes on without counting those runs of the defect, so none of the numbers below is settled. As the Fermi level rises through the gap, the defect's charge goes from 0 to −1, then −2, then −3. (0/−1) is shallow: no deeper state of its hole was found, and a hydrogen-like model with a calculated band mass of 0.53 free-electron masses binds it by roughly 0.015 eV. (−1/−2) is shallow: no deeper state of its hole was found, and a hydrogen-like model with a calculated band mass of 0.53 free-electron masses binds it by roughly 0.06 eV. (−2/−3) is shallow: no deeper state of its hole was found, and a hydrogen-like model with a calculated band mass of 0.53 free-electron masses binds it by roughly 0.14 eV.", "At a charge of −3, its 4 nearest S (at first 2.88 to 3.04 Å away) move about 0.1 Å outwards, its 2 nearest Te (at first 3.26 to 3.29 Å away) move by under 0.05 Å on average, and its nearest Cu (at first 3.47 Å away) moves about 0.05 Å inwards.", "Formation energy, not settled: 1.23 eV with the Fermi level in mid-gap (2.62 eV at the valence-band top and −0.36 eV at the conduction-band bottom), under the conditions of growth that favour the defect most, with a chemical potential, counted from the element at 0 K, of −4.91 eV for La, in equilibrium with solid CuTe from our own calculations and solid La₂S₃ from the Materials Project. Under the conditions that favour it least, it costs 0.62 eV more. Where the energy is below zero, the defect would form until it had moved the Fermi level.", "At a charge of +1 at least one starting structure didn't settle, or rearranged the whole cell, and is left out. At a charge of −1 or above, the vacancy's holes can bond the anions around it in many ways. So further starting structures brought those anions together, or moved one towards the empty site. The most promising new structures, if any, were also relaxed in r²SCAN, and count where it finds them clearly lower. A still lower one isn't ruled out. Much of the conduction-band bottom lies on La, whose 4f levels r²SCAN misplaces, so the defect's levels are less sure than usual.", "These further numbers aren't settled. Another state at a charge of +1 isn't counted, since the whole cell rearranged. If it is counted, then by r²SCAN's own states, at +1, −1 and −3, (+1/−3) lies 0.02 eV above the valence-band top."]}, "run_times": {"this_property": ["Our DFT code, r²SCAN single point (16 atoms, 24 k-points): 17 s on 4 vCPUs (AMD EPYC).", "Our DFT code, HSE06 single point, 2 runs (16 atoms, 48 k-points): 2.9 min each on 32 vCPUs (AMD EPYC).", "Our DFT code, r²SCAN single point with band energies (16 atoms, 54 k-points, bands at 4 k-points): 23 s on 4 vCPUs (AMD EPYC).", "Our DFT code, r²SCAN DFPT Γ-point phonons, permittivity and Born charges with their ground state (16 atoms, 112 k-points, further k-points of its own for the field's response): 10 min on 16 vCPUs (AMD EPYC).", "pydefect, finite-size charge corrections, 49 runs: 2 to 3 s each on 4 vCPUs (AMD EPYC), summing to 2.1 min.", "Its runs, timed or not, include those on the perfect crystal, and any on an element, but not those behind its hull of competing phases."]}}